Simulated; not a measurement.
{"formula": "TiW", "space_group": "Cmmm", "property": "electric field gradients and quadrupole couplings", "method": {"name": "r²SCAN", "program": "dft", "known_error": "In our tests on 74 crystals, none a known magnet or with a U, 83 quadrupole couplings lay typically 10% from the measured ones, but small ones can be far off, and in four salts with nearly degenerate d orbitals Fe's Mössbauer splittings were mostly 1.6 to 3 times too large."}, "notes": ["The gradients are for atoms at rest. Vzz is the tensor's principal value of largest size. A coupling is the size of eQVzz/h, for the isotope's tabulated quadrupole moment Q (Stone, IAEA, INDC(NDS)-0833, 2021).", "Spin–orbit coupling is left out, which can move the gradients at and beside W. In our tests it moved some heavy elements' by next to nothing, and Bi's in Bi₂Se₃ by over half.", "We haven't compared a gradient at W with measurement, so the known error doesn't cover it.", "The gradients are those of the magnetic state, whose order, uneven filling of the orbitals or slight distortion can give a site a gradient or an asymmetry that the structure's symmetry forbids. Where it makes a site's atoms differ, the largest is given. An NQR line leaves out the hyperfine field of that order, which would split it."], "caution": "Some of these results are doubtful; see the notes after them.", "structure": {"cell": {"a": 3.172, "b": 4.519, "c": 4.466}, "sites": [["Ti", "2a", 0, 0, 0], ["W", "2c", 0.5, 0, 0.5]], "relaxed_in": "r²SCAN", "starting_structure": "a calculated one from the Materials Project"}, "values": {"sites": {"Ti": {"Vzz_1e21_V_per_m2": -3.79, "asymmetry": 0.53, "Vzz_axis": "along c", "isotope": "49Ti", "quadrupole_coupling_size_MHz": 22.6, "highest_NQR_line_MHz": 4.71}, "W": {"Vzz_1e21_V_per_m2": 18.7, "asymmetry": 0.72}}}, "ground_state": {"method": "r²SCAN", "program": "dft", "energy_above_hull_meV_per_atom": 68, "magnetic_order": "ferromagnetic", "kind_of_order_is_decided_in_this_method": false}, "notes_on_the_results": {"notes": ["At W, a coarser mesh of k-points may change the gradient by up to a quarter, or by 0.04 × 10²¹ V/m² where it is small.", "The remaining notes are on the crystal's structure and ground state.", "Another structure of this formula, one from OQMD in space group Cmmm too but with its atoms arranged differently, lies 23 meV per atom below the crystal.", "The magnetic order is undecided, since the lowest states are too close to rank with confidence. DFT often gives a metal weak moments that the real one lacks, so this one's may not be real.", "The moments vanish in a run with spin–orbit coupling, so the magnetic order that is given may exist only without it."]}, "run_times": {"this_property": ["r²SCAN single point with electric field gradients, 2 runs (2 atoms, spin-polarised): 38 s (11,664 k-points) and 68 s (31,850 k-points) on 16 vCPUs (AMD EPYC)."]}}